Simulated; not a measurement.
{"material": "amorphous SiO₂/largely crystalline HfO₂ with an oxide layer of 50% Ga and 50% Nb", "family": "dipole layers between amorphous silica and largely crystalline hafnia", "design": {"dopant": "Ga", "codopant": "Nb", "share": 50}, "added_cations_1e14_per_cm2": {"Ga": 3.63, "Nb": 3.63}, "method": "Learned potentials made this structure. NEP89 quenched the two films, and PET-MAD relaxed them, and then, with every mass set to 25 u, melted the middle of the stack at 5000 K, held it at 3200 K for 4.5 ps, cooled it to 1400 K in 9 ps and then to 100 K, and relaxed it. r²SCAN at 500 eV (PAW, Γ point, dipole correction) then relaxed it for up to 12 steps, towards 0.12 eV/Å. Atoms tagged 0 stayed where the potentials put them, and those tagged 2 moved as one body. The undoped stacks' and crystalline oxides' values were calculated beforehand in the DFT code, with the same PAW files. A threshold shift is the vacuum step of a blank, which is the same stack with a layer of HfO₂, less this stack's.", "check_against_measurements": "This method missed its check: for six elements, differences between mean shifts were 0.32 V off, where 0.25 was allowed and predicting no change gives 0.44. That supports a large change's direction, and not its size. The other quantities are unchecked. No measured shift was compared for Ga. No measured shift was compared for Nb.", "limits": "There is no silicon channel, gate metal or fixed charge, and the layer was put at the interface by hand. The potentials have no explicit long-range electrostatics. PET-MAD's energies favour large dipoles more than r²SCAN's do, so it probably exaggerates differences between layers. The slab's free faces can set its gap. The melt's height is fixed by an assumed volume for each oxide, which the added thickness mostly repeats.", "note": "This is one small glass. Its step scatters from glass to glass by 0.6 to 1.2 V, depending on the layer, so only the mean of many is a prediction. A state's shares are as the DFT code divides it among the atoms, and another division would give other shares.", "zero_of_the_shifts": "The blank only adds HfO₂ to HfO₂, which should shift nothing, yet its vacuum step lies 0.26 ± 0.05 V from that of the stack with no layer, for an unknown cause. So the zero of these shifts is unsure by about that much, and those from the blank were mostly more negative than the measured ones. This layer's mean shift is negative from the blank and positive from the stack with no layer, so the calculation doesn't show which way it moves a threshold.", "threshold_shift_of_all_cells_V": {"mean": -0.053, "standard_error": 0.07, "cells": 127, "mean_from_the_stack_with_no_layer": 0.209}, "r2SCAN": {"vacuum_step_hafnia_less_silica_eV": -1.852, "slab_gap_eV": 3.325, "highest_filled_state_shares": {"Si": 0.0, "O": 0.95, "Hf": 0.05, "Ga": 0.0, "Nb": 0.0}, "lowest_empty_state_shares": {"Si": 0.0, "O": 0.33, "Hf": 0.03, "Ga": 0.02, "Nb": 0.62}, "threshold_shift_V": -0.55, "largest_force_left_eV_per_angstrom": 0.474, "dopants": {"Ga": {"effective_coordination_number": 4.02, "oxygen_bond_angstrom": 1.861, "share_of_its_oxygens_on_Si": 0.6, "share_of_its_oxygens_on_Hf": 0.4}, "Nb": {"effective_coordination_number": 4.68, "oxygen_bond_angstrom": 1.901, "share_of_its_oxygens_on_Si": 0.29, "share_of_its_oxygens_on_Hf": 0.47}}, "Si_O_Si_bridges": 41, "oxygens_on_one_Si": 14, "O_O_bonds": 0}, "structure_from_the_learned_potentials": {"cell_angstrom": [10.5, 10.5, 29.0], "elements": "Si O O O O O Si Si Si O O Si O O O O Si O Si O O Si Si O O O Si O O Si O O Si Si O Si O Si O O Si Si Si O O O O O Si O O O O O O O O O Si O O O Si O Si O Si O O O Si O Hf Hf Hf O O O O O O O O O O O O Hf Hf Hf O O Hf Hf Hf O Hf Hf O Hf Hf O O O O O Hf O O O Hf Hf O Hf O O O Hf O Hf O O O O O O O O Hf O O O O O O Hf Hf Hf O Hf O O O O O Ga Nb O Nb Ga O O Nb O O Nb O O O O O O O O Ga O O Ga", "tags": "111000101110100101011000000101000111100011001001010100101011011010010101222211222112211111121122212121211122111121112212211112222212212122211122111111111111111111111111", "positions_angstrom": [[9.602, 5.736, 11.117], [9.012, 5.126, 9.744], [6.106, 1.018, 10.263], [1.648, 9.165, 5.545], [3.771, 7.743, 5.167], [7.476, 1.032, 5.808], [5.0, 8.833, 13.042], [8.667, 5.42, 8.221], [4.391, 3.106, 12.909], [4.086, 9.927, 12.25], [4.41, 4.67, 13.561], [5.131, 8.196, 5.954], [8.471, 10.026, 14.939], [7.151, 5.95, 8.102], [3.136, 3.356, 7.111], [6.218, 3.853, 15.86], [9.757, 3.975, 6.199], [5.226, 2.111, 13.909], [4.71, 3.02, 7.083], [3.514, 1.298, 10.345], [1.991, 4.447, 9.228], [0.182, 9.459, 6.161], [2.316, 7.725, 5.864], [6.136, 0.165, 7.83], [9.752, 8.157, 5.824], [8.655, 4.036, 7.388], [6.038, 0.501, 6.271], [1.875, 9.762, 10.856], [9.465, 2.635, 5.394], [2.151, 5.73, 10.252], [4.958, 1.707, 6.145], [1.26, 6.576, 5.444], [10.224, 6.617, 6.009], [3.458, 10.221, 10.788], [4.819, 6.616, 15.629], [4.925, 2.117, 10.114], [0.271, 3.463, 14.158], [5.891, 5.716, 7.113], [1.317, 1.88, 8.412], [0.708, 3.971, 6.916], [6.058, 10.129, 9.383], [3.466, 5.974, 12.964], [0.189, 0.71, 8.571], [9.818, 6.382, 7.58], [8.732, 6.98, 11.609], [0.458, 9.828, 7.737], [9.933, 0.17, 5.445], [7.226, 9.15, 9.882], [9.016, 1.282, 6.162], [0.713, 0.777, 12.71], [6.062, 6.858, 5.938], [10.287, 0.549, 10.099], [9.345, 1.273, 7.782], [4.539, 5.926, 8.004], [3.077, 7.001, 9.738], [2.402, 7.455, 7.474], [9.487, 4.459, 12.148], [9.585, 5.311, 5.271], [0.429, 10.361, 11.393], [3.012, 5.296, 11.569], [4.741, 8.423, 7.525], [8.601, 4.903, 14.548], [9.277, 3.79, 13.603], [5.104, 2.772, 8.627], [8.883, 5.842, 15.796], [5.697, 9.625, 5.448], [1.774, 3.389, 7.981], [0.671, 6.145, 10.796], [5.662, 4.224, 6.513], [4.968, 3.141, 11.395], [3.788, 7.325, 8.281], [4.515, 9.511, 9.743], [4.509, 4.564, 23.393], [8.009, 9.816, 23.411], [6.259, 1.9, 22.296], [8.009, 0.784, 22.019], [2.814, 7.471, 20.256], [9.627, 9.554, 12.073], [6.261, 8.522, 23.78], [4.51, 3.311, 21.808], [8.013, 8.566, 21.826], [4.683, 9.378, 14.615], [6.334, 7.585, 20.197], [6.257, 5.711, 23.826], [6.256, 0.465, 23.832], [8.069, 2.281, 18.208], [6.276, 2.127, 20.12], [2.716, 6.117, 18.714], [4.638, 8.716, 19.766], [4.519, 4.694, 15.928], [6.208, 9.99, 19.424], [4.509, 0.784, 22.011], [9.952, 6.194, 18.432], [1.029, 3.519, 19.686], [4.509, 9.818, 23.408], [1.009, 0.785, 22.012], [1.009, 4.565, 23.398], [7.887, 3.627, 19.735], [4.512, 8.563, 21.824], [6.391, 1.102, 18.214], [8.008, 4.564, 23.396], [9.685, 7.394, 20.174], [2.759, 0.468, 23.829], [9.843, 2.153, 20.171], [8.214, 10.298, 17.83], [2.822, 4.69, 20.11], [2.761, 7.154, 22.305], [9.756, 3.272, 23.771], [0.486, 8.749, 14.45], [8.314, 2.477, 13.81], [4.549, 3.547, 19.634], [1.08, 8.918, 19.7], [9.762, 8.524, 23.782], [8.036, 8.758, 19.695], [2.666, 3.835, 15.559], [4.147, 10.11, 17.208], [8.01, 6.039, 22.013], [9.758, 1.902, 22.3], [6.236, 4.63, 19.603], [9.761, 7.155, 22.306], [2.761, 5.712, 23.826], [6.224, 8.759, 16.714], [0.95, 10.25, 18.106], [9.727, 9.974, 19.942], [2.696, 2.138, 20.017], [2.76, 3.272, 23.764], [1.005, 3.312, 21.814], [9.76, 0.467, 23.833], [2.759, 1.901, 22.294], [8.009, 3.312, 21.811], [2.894, 1.25, 15.817], [9.759, 5.712, 23.826], [1.011, 6.037, 22.012], [1.117, 4.968, 18.231], [1.01, 8.562, 21.824], [9.83, 0.969, 18.538], [1.009, 9.819, 23.407], [6.26, 7.154, 22.304], [6.258, 3.27, 23.765], [2.693, 0.943, 18.188], [4.553, 2.064, 18.174], [8.572, 5.238, 17.258], [4.511, 6.037, 22.007], [2.759, 8.524, 23.778], [2.467, 7.951, 16.105], [7.951, 8.61, 11.496], [10.162, 10.318, 14.124], [4.069, 4.792, 17.87], [7.944, 8.847, 16.388], [1.209, 7.159, 15.04], [6.555, 8.852, 12.693], [9.633, 4.679, 19.762], [1.807, 2.49, 14.674], [0.968, 2.231, 18.092], [10.453, 6.294, 16.023], [4.233, 8.252, 16.366], [2.858, 2.558, 13.094], [2.946, 9.961, 19.624], [6.279, 1.091, 16.081], [8.65, 7.849, 17.951], [0.372, 1.071, 15.268], [2.186, 6.186, 13.894], [8.121, 7.235, 15.431], [1.114, 7.459, 18.372], [4.588, 0.61, 15.47], [4.352, 7.332, 12.855], [4.233, 7.53, 18.165], [6.836, 2.458, 14.886]]}, "structure_after_r2SCAN": {"cell_angstrom": [10.5, 10.5, 29.0], "elements": "Si O O O O O Si Si Si O O Si O O O O Si O Si O O Si Si O O O Si O O Si O O Si Si O Si O Si O O Si Si Si O O O O O Si O O O O O O O O O Si O O O Si O Si O Si O O O Si O Hf Hf Hf O O O O O O O O O O O O Hf Hf Hf O O Hf Hf Hf O Hf Hf O Hf Hf O O O O O Hf O O O Hf Hf O Hf O O O Hf O Hf O O O O O O O O Hf O O O O O O Hf Hf Hf O Hf O O O O O Ga Nb O Nb Ga O O Nb O O Nb O O O O O O O O Ga O O Ga", "tags": "111000101110100101011000000101000111100011001001010100101011011010010101222211222112211111121122212121211122111121112212211112222212212122211122111111111111111111111111", "positions_angstrom": [[9.741, 5.772, 11.06], [9.083, 5.115, 9.734], [6.272, 1.057, 10.24], [1.648, 9.165, 5.545], [3.771, 7.743, 5.167], [7.476, 1.032, 5.808], [5.292, 8.888, 12.913], [8.667, 5.42, 8.221], [4.717, 3.178, 12.866], [4.233, 9.932, 12.243], [4.784, 4.776, 13.413], [5.131, 8.196, 5.954], [9.149, 10.093, 14.755], [7.151, 5.95, 8.102], [3.136, 3.356, 7.111], [6.645, 3.979, 15.657], [9.757, 3.975, 6.199], [5.649, 2.181, 13.769], [4.71, 3.02, 7.083], [3.669, 1.262, 10.347], [2.033, 4.448, 9.222], [0.182, 9.459, 6.161], [2.316, 7.725, 5.864], [6.136, 0.165, 7.83], [9.752, 8.157, 5.824], [8.655, 4.036, 7.388], [6.038, 0.501, 6.271], [2.094, 9.672, 10.706], [9.465, 2.635, 5.394], [2.25, 5.736, 10.222], [4.958, 1.707, 6.145], [1.26, 6.576, 5.444], [10.224, 6.617, 6.009], [3.653, 10.182, 10.75], [5.802, 6.868, 15.384], [5.052, 2.108, 10.091], [0.718, 3.586, 14.157], [5.891, 5.716, 7.113], [1.317, 1.88, 8.412], [0.708, 3.971, 6.916], [6.258, 10.155, 9.379], [3.791, 6.032, 12.792], [0.189, 0.71, 8.571], [9.818, 6.382, 7.58], [8.826, 6.979, 11.541], [0.458, 9.828, 7.737], [9.933, 0.17, 5.445], [7.516, 9.257, 9.816], [9.016, 1.282, 6.162], [1.112, 0.696, 12.57], [6.062, 6.858, 5.938], [10.399, 0.491, 10.115], [9.345, 1.273, 7.782], [4.539, 5.926, 8.004], [3.134, 7.047, 9.747], [2.402, 7.455, 7.474], [9.795, 4.555, 12.148], [9.585, 5.311, 5.271], [0.671, 10.244, 11.306], [3.198, 5.297, 11.484], [4.741, 8.423, 7.525], [9.111, 4.974, 14.656], [9.717, 3.903, 13.61], [5.104, 2.772, 8.627], [9.406, 5.965, 15.855], [5.697, 9.625, 5.448], [1.774, 3.389, 7.981], [0.79, 6.21, 10.737], [5.662, 4.224, 6.513], [5.133, 3.179, 11.315], [3.788, 7.325, 8.281], [4.774, 9.466, 9.795], [5.308, 4.931, 23.197], [8.808, 10.184, 23.215], [7.058, 2.267, 22.1], [8.808, 1.152, 21.823], [3.579, 7.8, 20.035], [10.004, 9.387, 12.068], [7.06, 8.889, 23.584], [5.309, 3.678, 21.612], [8.812, 8.933, 21.63], [5.063, 9.443, 14.503], [7.125, 7.95, 20.023], [7.056, 6.078, 23.63], [7.055, 0.833, 23.636], [8.856, 2.588, 17.96], [7.115, 2.478, 19.901], [3.456, 6.459, 18.465], [5.395, 9.043, 19.587], [5.09, 5.036, 15.732], [6.944, 10.329, 19.213], [5.308, 1.151, 21.815], [10.687, 6.51, 18.342], [1.811, 3.849, 19.499], [5.308, 10.185, 23.212], [1.808, 1.152, 21.816], [1.808, 4.933, 23.202], [8.671, 3.996, 19.466], [5.31, 8.931, 21.628], [7.18, 1.428, 18.026], [8.806, 4.931, 23.2], [10.475, 7.776, 20.007], [3.558, 0.835, 23.633], [10.639, 2.483, 19.939], [8.95, 10.564, 17.616], [3.599, 5.015, 19.885], [3.56, 7.521, 22.109], [10.554, 3.639, 23.576], [1.322, 8.89, 14.688], [8.769, 2.592, 13.731], [5.318, 3.882, 19.429], [1.833, 9.249, 19.528], [10.561, 8.892, 23.586], [8.791, 9.119, 19.528], [3.166, 4.212, 15.569], [4.633, 10.175, 16.969], [8.809, 6.407, 21.817], [10.557, 2.27, 22.104], [6.994, 4.967, 19.442], [10.56, 7.522, 22.11], [3.56, 6.08, 23.63], [6.856, 9.053, 16.568], [1.72, 10.572, 17.961], [10.476, 10.333, 19.74], [3.451, 2.469, 19.842], [3.559, 3.64, 23.568], [1.803, 3.679, 21.618], [10.559, 0.834, 23.637], [3.558, 2.268, 22.098], [8.808, 3.679, 21.615], [3.55, 1.58, 15.812], [10.558, 6.08, 23.63], [1.81, 6.404, 21.816], [1.835, 5.299, 18.08], [1.808, 8.93, 21.628], [10.595, 1.289, 18.31], [1.808, 10.186, 23.211], [7.059, 7.522, 22.108], [7.057, 3.637, 23.569], [3.443, 1.249, 18.047], [5.316, 2.286, 18.036], [9.15, 5.438, 17.369], [5.309, 6.404, 21.812], [3.558, 8.892, 23.582], [3.366, 7.304, 16.233], [8.257, 8.685, 11.429], [10.914, 10.389, 14.164], [4.837, 5.062, 17.688], [8.596, 9.038, 16.259], [1.874, 7.189, 15.156], [6.834, 9.013, 12.565], [10.432, 5.022, 19.697], [2.29, 2.798, 14.863], [1.744, 2.57, 17.845], [10.979, 6.442, 16.042], [4.993, 8.314, 16.24], [3.205, 2.67, 13.22], [3.721, 10.286, 19.485], [6.834, 1.207, 15.92], [9.333, 8.113, 17.823], [0.955, 1.208, 15.311], [2.572, 6.319, 13.768], [8.659, 7.349, 15.434], [1.817, 7.815, 18.185], [5.114, 0.715, 15.357], [4.719, 7.363, 12.677], [5.131, 7.743, 18.053], [7.261, 2.572, 14.709]]}, "run_times": ["melt and quench of 2 cells with the learned potential PET-MAD, 64 runs (168 atoms): 3,096 to 5,842 s each on 4 vCPUs (AMD EPYC, Intel Xeon).", "r²SCAN relaxation, 127 runs (168 atoms): 116 to 860 s each on 16 vCPUs (AMD EPYC, Intel Xeon).", "HSE06 single point, 4 runs (168 atoms): 423 to 811 s each on 16 vCPUs (AMD EPYC, Intel Xeon)."]}